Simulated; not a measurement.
{"material": "amorphous Ta₀.₆Zr₀.₄O₂.₃ on GaN", "family": "amorphous insulators on GaN and silicon carbide", "design": {"channel": "GaN", "host": "Ta", "guest": "Zr", "share": 0.4, "nitrogen": 0}, "what": "one periodic stack of amorphous Ta₀.₆Zr₀.₄O₂.₃ and GaN(0001), with two interfaces", "formula": "Ga120Ta18Zr12H18N120O78", "method": "Quenched from the melt with the learned potential PET-MAD, and partly relaxed in r²SCAN with the channel's inner planes held. The barriers use this stack's line-up, HSE06 edges for the channel, and dielectric-dependent PBE0 edges for the vibrating glass. The channel is two mirrored halves, whose backs are capped with hydrogen and face each other across a gap.", "check_against_measurements": {"summary": "Barriers for holes were compared with 18 photoemission values from three groups, mostly of simple oxides on GaN. A change of insulator within one group's values was 0.63 eV off, against 1.03 eV for predicting no change, but among the metal oxides alone it was hardly better than predicting no change. Barriers for electrons failed the same check (1.6 eV off, no better than no change), and oxynitrides, the interface's own dipole and the other properties are unchecked.", "properties": {"barrier for holes": {"bar": "missed, with an error in a change of 0.63 eV, where 0.5 was allowed and predicting no change gives 1.03", "least_change_taken_as_resolved": "0.65 eV"}}, "failed": {"barrier for electrons": "an error in a change of 1.63 eV, against a bar of 0.50 and 1.60 for predicting no change"}}, "known_limit": "Against 12 measured cases on GaN and SiC, ten of this method's conduction edges were within about 0.8 eV, as often high as low. MgO's was about 3 eV too low, and that of an oxide of Al and Ti 1.5 eV too high. So a change in the barrier for electrons between insulators was no better than predicting none.", "caveats": ["By our own rule, a cell is partly crystallised if its cations' strongest Bragg peak is over half a perfect crystal's. Glassy ones have 0.15 to 0.4 of it, and some lie between.", "The hybrid's gaps of these glasses can miss those of real films by about 2 eV either way. Silica's is 9.9 eV against a measured 8.9 (Afanas'ev and Stesmans, 2000), and MgO's barriers on GaN are 2.3 eV for holes and 0.1 for electrons, against a measured 1.2 and 2.8 (Supardan and colleagues, 2019)."], "against_photoemission": "This very pair wasn't compared. In the check's Ta₂O₅ on GaN, the insulator's conduction edge over the channel's valence edge is 0.78 eV above one group's measured value, and the barrier for holes is 0.44 eV above one group's measured value. This design may miss by another amount.", "quench_ps": 13.8, "partly_crystallised": false, "strongest_bragg_peak_of_the_cations": 0.289, "barriers_ev": {"electrons": 1.567, "holes": 0.765}, "r2scan_gap_at_one_k_point_ev": 2.403, "largest_force_left_ev_angstrom": 0.119, "structure_from_learned_potential": {"lattice_angstrom": [[9.567, 5.524, 0.0], [-9.567, 5.524, 0.0], [0.0, 0.0, 44.789]], "sites_fractional": [["Ga", 0.9983, 0.4957, 0.6302], ["Ga", 0.1626, 0.8332, 0.6305], ["Ga", 0.999, 0.9999, 0.6242], ["Ga", 0.1661, 0.3321, 0.6236], ["Ga", 0.3335, 0.6679, 0.6256], ["Ga", 0.3313, 0.1645, 0.6251], ["Ga", 0.5017, 0.5004, 0.6245], ["Ga", 0.6643, 0.8312, 0.6258], ["Ga", 0.5008, 0.9993, 0.6283], ["Ga", 0.6673, 0.3324, 0.6255], ["Ga", 0.8322, 0.665, 0.6257], ["Ga", 0.8294, 0.1625, 0.6252], ["N", 0.1632, 0.6653, 0.6145], ["N", 0.332, 0.9961, 0.6136], ["N", 0.1656, 0.1657, 0.6104], ["N", 0.3331, 0.5007, 0.6113], ["N", 0.4992, 0.8339, 0.6121], ["N", 0.499, 0.3317, 0.612], ["N", 0.6667, 0.667, 0.611], ["N", 0.8308, 0.9966, 0.6111], ["N", 0.6636, 0.1634, 0.6113], ["N", 0.8365, 0.4995, 0.6127], ["N", 0.9991, 0.8326, 0.6125], ["N", 0.9976, 0.3316, 0.6127], ["Ga", 0.1652, 0.6665, 0.5699], ["Ga", 0.3331, 0.9983, 0.5695], ["Ga", 0.1666, 0.1665, 0.5675], ["Ga", 0.3336, 0.5007, 0.568], ["Ga", 0.5002, 0.834, 0.5686], ["Ga", 0.5, 0.333, 0.5683], ["Ga", 0.6671, 0.6672, 0.568], ["Ga", 0.8328, 0.9995, 0.568], ["Ga", 0.6657, 0.1656, 0.5684], ["Ga", 0.8346, 0.5, 0.569], ["Ga", 0.0004, 0.8332, 0.5688], ["Ga", 0.9992, 0.3336, 0.5688], ["N", 0.0, 0.5, 0.5542], ["N", 0.1667, 0.8333, 0.5542], ["N", 0.0, 0.0, 0.5542], ["N", 0.1667, 0.3333, 0.5542], ["N", 0.3333, 0.6667, 0.5542], ["N", 0.3333, 0.1667, 0.5542], ["N", 0.5, 0.5, 0.5542], ["N", 0.6667, 0.8333, 0.5542], ["N", 0.5, 0.0, 0.5542], ["N", 0.6667, 0.3333, 0.5542], ["N", 0.8333, 0.6667, 0.5542], ["N", 0.8333, 0.1667, 0.5542], ["Ga", 0.0, 0.5, 0.5105], ["Ga", 0.1667, 0.8333, 0.5105], ["Ga", 0.0, 0.0, 0.5105], ["Ga", 0.1667, 0.3333, 0.5105], ["Ga", 0.3333, 0.6667, 0.5105], ["Ga", 0.3333, 0.1667, 0.5105], ["Ga", 0.5, 0.5, 0.5105], ["Ga", 0.6667, 0.8333, 0.5105], ["Ga", 0.5, 0.0, 0.5105], ["Ga", 0.6667, 0.3333, 0.5105], ["Ga", 0.8333, 0.6667, 0.5105], ["Ga", 0.8333, 0.1667, 0.5105], ["N", 0.1667, 0.6667, 0.4962], ["N", 0.3333, 1.0, 0.4962], ["N", 0.1667, 0.1667, 0.4962], ["N", 0.3333, 0.5, 0.4962], ["N", 0.5, 0.8333, 0.4962], ["N", 0.5, 0.3333, 0.4962], ["N", 0.6667, 0.6667, 0.4962], ["N", 0.8333, 1.0, 0.4962], ["N", 0.6667, 0.1667, 0.4962], ["N", 0.8333, 0.5, 0.4962], ["N", 0.0, 0.8333, 0.4962], ["N", 1.0, 0.3333, 0.4962], ["Ga", 0.1667, 0.6667, 0.4525], ["Ga", 0.3333, 1.0, 0.4525], ["Ga", 0.1667, 0.1667, 0.4525], ["Ga", 0.3333, 0.5, 0.4525], ["Ga", 0.5, 0.8333, 0.4525], ["Ga", 0.5, 0.3333, 0.4525], ["Ga", 0.6667, 0.6667, 0.4525], ["Ga", 0.8333, 1.0, 0.4525], ["Ga", 0.6667, 0.1667, 0.4525], ["Ga", 0.8333, 0.5, 0.4525], ["Ga", 0.0, 0.8333, 0.4525], ["Ga", 1.0, 0.3333, 0.4525], ["N", 0.0, 0.5, 0.4382], ["N", 0.1667, 0.8333, 0.4382], ["N", 0.0, 0.0, 0.4382], ["N", 0.1667, 0.3333, 0.4382], ["N", 0.3333, 0.6667, 0.4382], ["N", 0.3333, 0.1667, 0.4382], ["N", 0.5, 0.5, 0.4382], ["N", 0.6667, 0.8333, 0.4382], ["N", 0.5, 0.0, 0.4382], ["N", 0.6667, 0.3333, 0.4382], ["N", 0.8333, 0.6667, 0.4382], ["N", 0.8333, 0.1667, 0.4382], ["Ga", 0.0, 0.5, 0.3945], ["Ga", 0.1667, 0.8333, 0.3945], ["Ga", 0.0, 0.0, 0.3945], ["Ga", 0.1667, 0.3333, 0.3945], ["Ga", 0.3333, 0.6667, 0.3945], ["Ga", 0.3333, 0.1667, 0.3945], ["Ga", 0.5, 0.5, 0.3945], ["Ga", 0.6667, 0.8333, 0.3945], ["Ga", 0.5, 0.0, 0.3945], ["Ga", 0.6667, 0.3333, 0.3945], ["Ga", 0.8333, 0.6667, 0.3945], ["Ga", 0.8333, 0.1667, 0.3945], ["N", 0.1667, 0.6667, 0.3802], ["N", 0.3333, 1.0, 0.3802], ["N", 0.1667, 0.1667, 0.3802], ["N", 0.3333, 0.5, 0.3802], ["N", 0.5, 0.8333, 0.3802], ["N", 0.5, 0.3333, 0.3802], ["N", 0.6667, 0.6667, 0.3802], ["N", 0.8333, 1.0, 0.3802], ["N", 0.6667, 0.1667, 0.3802], ["N", 0.8333, 0.5, 0.3802], ["N", 0.0, 0.8333, 0.3802], ["N", 1.0, 0.3333, 0.3802], ["H", 0.3333, 1.0, 0.3574], ["H", 0.1667, 0.1667, 0.3574], ["H", 0.3333, 0.5, 0.3574], ["H", 0.5, 0.8333, 0.3574], ["H", 0.6667, 0.6667, 0.3574], ["H", 0.6667, 0.1667, 0.3574], ["H", 0.8333, 0.5, 0.3574], ["H", 0.0, 0.8333, 0.3574], ["H", 1.0, 0.3333, 0.3574], ["Ga", 0.0035, 0.505, 0.9988], ["Ga", 0.1667, 0.8341, 0.001], ["Ga", 0.9985, 0.0029, 0.9993], ["Ga", 0.167, 0.3342, 0.0002], ["Ga", 0.3332, 0.6683, 0.0015], ["Ga", 0.3345, 0.1685, 0.0066], ["Ga", 0.5022, 0.5065, 0.0002], ["Ga", 0.6696, 0.8375, 0.0013], ["Ga", 0.5029, 0.0089, 0.9985], ["Ga", 0.6742, 0.3371, 0.9976], ["Ga", 0.8332, 0.6676, 0.9984], ["Ga", 0.8274, 0.164, 0.0015], ["N", 0.1671, 0.6681, 0.0154], ["N", 0.3329, 0.0012, 0.0151], ["N", 0.1667, 0.167, 0.0146], ["N", 0.3342, 0.5016, 0.0152], ["N", 0.5006, 0.8395, 0.013], ["N", 0.5039, 0.3371, 0.0124], ["N", 0.6688, 0.6687, 0.0149], ["N", 0.8356, 0.0017, 0.0162], ["N", 0.6644, 0.1715, 0.0151], ["N", 0.8367, 0.5039, 0.014], ["N", 0.9995, 0.836, 0.013], ["N", 0.9986, 0.3344, 0.013], ["Ga", 0.1661, 0.666, 0.0583], ["Ga", 0.3335, 0.9986, 0.0587], ["Ga", 0.1649, 0.1663, 0.0587], ["Ga", 0.3337, 0.5003, 0.0582], ["Ga", 0.5004, 0.8346, 0.0575], ["Ga", 0.5028, 0.3355, 0.0579], ["Ga", 0.6678, 0.6671, 0.058], ["Ga", 0.8337, 0.0001, 0.0586], ["Ga", 0.666, 0.1674, 0.0579], ["Ga", 0.8341, 0.5007, 0.0573], ["Ga", 0.9992, 0.8334, 0.0572], ["Ga", 0.9995, 0.3339, 0.0573], ["N", 0.0, 0.5, 0.0723], ["N", 0.1667, 0.8333, 0.0723], ["N", 0.0, 0.0, 0.0723], ["N", 0.1667, 0.3333, 0.0723], ["N", 0.3333, 0.6667, 0.0723], ["N", 0.3333, 0.1667, 0.0723], ["N", 0.5, 0.5, 0.0723], ["N", 0.6667, 0.8333, 0.0723], ["N", 0.5, 0.0, 0.0723], ["N", 0.6667, 0.3333, 0.0723], ["N", 0.8333, 0.6667, 0.0723], ["N", 0.8333, 0.1667, 0.0723], ["Ga", 0.0, 0.5, 0.116], ["Ga", 0.1667, 0.8333, 0.116], ["Ga", 0.0, 0.0, 0.116], ["Ga", 0.1667, 0.3333, 0.116], ["Ga", 0.3333, 0.6667, 0.116], ["Ga", 0.3333, 0.1667, 0.116], ["Ga", 0.5, 0.5, 0.116], ["Ga", 0.6667, 0.8333, 0.116], ["Ga", 0.5, 0.0, 0.116], ["Ga", 0.6667, 0.3333, 0.116], ["Ga", 0.8333, 0.6667, 0.116], ["Ga", 0.8333, 0.1667, 0.116], ["N", 0.1667, 0.6667, 0.1303], ["N", 0.3333, 1.0, 0.1303], ["N", 0.1667, 0.1667, 0.1303], ["N", 0.3333, 0.5, 0.1303], ["N", 0.5, 0.8333, 0.1303], ["N", 0.5, 0.3333, 0.1303], ["N", 0.6667, 0.6667, 0.1303], ["N", 0.8333, 1.0, 0.1303], ["N", 0.6667, 0.1667, 0.1303], ["N", 0.8333, 0.5, 0.1303], ["N", 0.0, 0.8333, 0.1303], ["N", 1.0, 0.3333, 0.1303], ["Ga", 0.1667, 0.6667, 0.174], ["Ga", 0.3333, 1.0, 0.174], ["Ga", 0.1667, 0.1667, 0.174], ["Ga", 0.3333, 0.5, 0.174], ["Ga", 0.5, 0.8333, 0.174], ["Ga", 0.5, 0.3333, 0.174], ["Ga", 0.6667, 0.6667, 0.174], ["Ga", 0.8333, 1.0, 0.174], ["Ga", 0.6667, 0.1667, 0.174], ["Ga", 0.8333, 0.5, 0.174], ["Ga", 0.0, 0.8333, 0.174], ["Ga", 1.0, 0.3333, 0.174], ["N", 0.0, 0.5, 0.1883], ["N", 0.1667, 0.8333, 0.1883], ["N", 0.0, 0.0, 0.1883], ["N", 0.1667, 0.3333, 0.1883], ["N", 0.3333, 0.6667, 0.1883], ["N", 0.3333, 0.1667, 0.1883], ["N", 0.5, 0.5, 0.1883], ["N", 0.6667, 0.8333, 0.1883], ["N", 0.5, 0.0, 0.1883], ["N", 0.6667, 0.3333, 0.1883], ["N", 0.8333, 0.6667, 0.1883], ["N", 0.8333, 0.1667, 0.1883], ["Ga", 0.0, 0.5, 0.2319], ["Ga", 0.1667, 0.8333, 0.2319], ["Ga", 0.0, 0.0, 0.2319], ["Ga", 0.1667, 0.3333, 0.2319], ["Ga", 0.3333, 0.6667, 0.2319], ["Ga", 0.3333, 0.1667, 0.2319], ["Ga", 0.5, 0.5, 0.2319], ["Ga", 0.6667, 0.8333, 0.2319], ["Ga", 0.5, 0.0, 0.2319], ["Ga", 0.6667, 0.3333, 0.2319], ["Ga", 0.8333, 0.6667, 0.2319], ["Ga", 0.8333, 0.1667, 0.2319], ["N", 0.1667, 0.6667, 0.2462], ["N", 0.3333, 1.0, 0.2462], ["N", 0.1667, 0.1667, 0.2462], ["N", 0.3333, 0.5, 0.2462], ["N", 0.5, 0.8333, 0.2462], ["N", 0.5, 0.3333, 0.2462], ["N", 0.6667, 0.6667, 0.2462], ["N", 0.8333, 1.0, 0.2462], ["N", 0.6667, 0.1667, 0.2462], ["N", 0.8333, 0.5, 0.2462], ["N", 0.0, 0.8333, 0.2462], ["N", 1.0, 0.3333, 0.2462], ["H", 0.3333, 1.0, 0.269], ["H", 0.1667, 0.1667, 0.269], ["H", 0.3333, 0.5, 0.269], ["H", 0.5, 0.8333, 0.269], ["H", 0.6667, 0.6667, 0.269], ["H", 0.6667, 0.1667, 0.269], ["H", 0.8333, 0.5, 0.269], ["H", 0.0, 0.8333, 0.269], ["H", 1.0, 0.3333, 0.269], ["O", 0.3518, 0.8604, 0.9143], ["O", 0.4716, 0.7535, 0.8585], ["Zr", 0.1451, 0.8308, 0.7142], ["O", 0.6925, 0.0904, 0.7758], ["Zr", 0.6515, 0.1784, 0.6944], ["O", 0.96, 0.2234, 0.8002], ["O", 0.4787, 0.051, 0.9599], ["O", 0.9853, 0.1524, 0.7127], ["O", 0.2737, 0.2246, 0.7665], ["O", 0.7142, 0.3605, 0.9577], ["O", 0.1494, 0.7967, 0.8465], ["Zr", 0.6153, 0.18, 0.8007], ["O", 0.7007, 0.7182, 0.859], ["O", 0.8435, 0.5738, 0.8507], ["Zr", 0.04, 0.5994, 0.8621], ["O", 0.192, 0.3411, 0.6652], ["O", 0.5132, 0.9918, 0.6701], ["O", 0.8541, 0.6647, 0.7832], ["O", 0.8327, 0.2905, 0.7203], ["Ta", 0.3264, 0.2274, 0.884], ["O", 0.6823, 0.0144, 0.8631], ["O", 0.7986, 0.6464, 0.666], ["Ta", 0.0316, 0.1521, 0.8361], ["O", 0.2487, 0.5823, 0.9067], ["O", 0.1354, 0.0238, 0.8114], ["O", 0.3545, 0.6658, 0.6672], ["Ta", 0.0078, 0.4609, 0.7132], ["O", 0.6003, 0.8033, 0.8057], ["O", 0.3277, 0.0374, 0.8781], ["Ta", 0.6516, 0.5299, 0.8632], ["O", 0.0325, 0.3938, 0.7573], ["Ta", 0.8194, 0.5218, 0.8053], ["Zr", 0.4031, 0.3539, 0.8077], ["Ta", 0.1667, 0.166, 0.6905], ["O", 0.9604, 0.2439, 0.8573], ["O", 0.7663, 0.1022, 0.964], ["Ta", 0.475, 0.6802, 0.7771], ["O", 0.5154, 0.1956, 0.7214], ["Zr", 0.3259, 0.4854, 0.9361], ["O", 0.5058, 0.5344, 0.9594], ["Zr", 0.8481, 0.501, 0.9311], ["O", 0.865, 0.1501, 0.9087], ["Zr", 0.4776, 0.3294, 0.7404], ["O", 0.1871, 0.8272, 0.9608], ["O", 0.4463, 0.4983, 0.8452], ["Ta", 0.6772, 0.649, 0.6939], ["O", 0.3634, 0.2088, 0.8393], ["O", 0.6678, 0.3109, 0.6654], ["O", 0.323, 0.3347, 0.7115], ["O", 0.5055, 0.5189, 0.6656], ["Ta", 0.1222, 0.0353, 0.7681], ["Ta", 0.6758, 0.863, 0.8445], ["O", 0.669, 0.83, 0.6677], ["O", 0.1559, 0.0382, 0.7194], ["Ta", 0.336, 0.5018, 0.6891], ["O", 0.5004, 0.6034, 0.9037], ["O", 0.7667, 0.3643, 0.7816], ["O", 0.2016, 0.508, 0.7137], ["O", 0.4814, 0.5113, 0.7722], ["O", 0.6903, 0.8355, 0.9608], ["O", 0.9894, 0.031, 0.9588], ["Ta", 0.8303, 0.9998, 0.6919], ["O", 0.0221, 0.54, 0.9573], ["O", 0.6393, 0.506, 0.7207], ["O", 0.1902, 0.3359, 0.9604], ["O", 0.9984, 0.4681, 0.6714], ["O", 0.9981, 0.0317, 0.6655], ["Ta", 0.264, 0.9889, 0.8373], ["O", 0.1341, 0.8782, 0.7596], ["O", 0.4968, 0.6421, 0.7107], ["O", 0.4108, 0.0073, 0.8154], ["O", 0.626, 0.4573, 0.822], ["Ta", 0.8361, 0.0165, 0.938], ["O", 0.6124, 0.1541, 0.9025], ["O", 0.741, 0.5702, 0.9033], ["O", 0.2939, 0.6032, 0.7898], ["Ta", 0.3558, 0.5736, 0.8704], ["O", 0.3508, 0.171, 0.9234], ["Ta", 0.7828, 0.2127, 0.8776], ["O", 0.8196, 0.6528, 0.957], ["O", 0.6852, 0.005, 0.7148], ["O", 0.2813, 0.367, 0.8955], ["O", 0.5006, 0.2655, 0.7824], ["O", 0.805, 0.1278, 0.6656], ["Zr", 0.1031, 0.4357, 0.8006], ["O", 0.0101, 0.622, 0.723], ["O", 0.4954, 0.8003, 0.7479], ["O", 0.2016, 0.3209, 0.8179], ["Zr", 0.8815, 0.1748, 0.758], ["O", 0.2884, 0.1508, 0.6652], ["O", 0.7787, 0.868, 0.9094], ["Zr", 0.6765, 0.6838, 0.9305], ["O", 0.8069, 0.8281, 0.7113], ["O", 0.3106, 0.6466, 0.9603], ["Ta", 0.1991, 0.704, 0.934], ["O", 0.9547, 0.0337, 0.764], ["O", 0.1854, 0.5349, 0.8499], ["Ta", 0.4383, 0.0562, 0.92], ["O", 0.7124, 0.247, 0.8404], ["O", 0.3232, 0.841, 0.7155], ["O", 0.0515, 0.6674, 0.9061], ["O", 0.1337, 0.8316, 0.6704], ["O", 0.5223, 0.3569, 0.8816], ["O", 0.8683, 0.9747, 0.8321], ["Zr", 0.4832, 0.8306, 0.7014], ["O", 0.1328, 0.1217, 0.867], ["O", 0.9978, 0.5276, 0.8162], ["O", 0.8765, 0.4071, 0.8913]]}, "structure_after_r2scan": {"lattice_angstrom": [[9.567, 5.524, 0.0], [-9.567, 5.524, 0.0], [0.0, 0.0, 44.789]], "sites_fractional": [["Ga", 0.9992, 0.4951, 0.6303], ["Ga", 0.1618, 0.832, 0.63], ["Ga", 0.9993, 0.9992, 0.6241], ["Ga", 0.1669, 0.3319, 0.624], ["Ga", 0.3346, 0.6671, 0.6262], ["Ga", 0.3315, 0.1634, 0.6251], ["Ga", 0.5021, 0.5004, 0.625], ["Ga", 0.6651, 0.8303, 0.626], ["Ga", 0.5012, 0.9987, 0.6284], ["Ga", 0.6681, 0.3319, 0.6258], ["Ga", 0.8329, 0.6642, 0.6258], ["Ga", 0.8298, 0.1615, 0.6254], ["N", 0.1645, 0.6645, 0.6146], ["N", 0.3323, 0.9953, 0.6136], ["N", 0.1661, 0.1657, 0.6105], ["N", 0.334, 0.5003, 0.6115], ["N", 0.5, 0.8331, 0.6124], ["N", 0.4994, 0.3318, 0.6123], ["N", 0.667, 0.666, 0.6112], ["N", 0.831, 0.9958, 0.6111], ["N", 0.6642, 0.1629, 0.6115], ["N", 0.8373, 0.4989, 0.6128], ["N", 0.9987, 0.8319, 0.6122], ["N", 0.9983, 0.3309, 0.6128], ["Ga", 0.1656, 0.6663, 0.57], ["Ga", 0.3332, 0.9983, 0.5694], ["Ga", 0.1666, 0.1666, 0.5676], ["Ga", 0.3338, 0.5007, 0.5682], ["Ga", 0.5002, 0.8339, 0.5688], ["Ga", 0.5001, 0.3332, 0.5685], ["Ga", 0.6672, 0.6672, 0.5681], ["Ga", 0.8327, 0.9993, 0.5681], ["Ga", 0.6657, 0.1655, 0.5685], ["Ga", 0.8347, 0.4999, 0.5691], ["Ga", 0.0002, 0.8329, 0.5687], ["Ga", 0.9993, 0.3336, 0.5689], ["N", 0.0, 0.5, 0.5542], ["N", 0.1667, 0.8333, 0.5542], ["N", 0.0, 0.0, 0.5542], ["N", 0.1667, 0.3333, 0.5542], ["N", 0.3333, 0.6667, 0.5542], ["N", 0.3333, 0.1667, 0.5542], ["N", 0.5, 0.5, 0.5542], ["N", 0.6667, 0.8333, 0.5542], ["N", 0.5, 0.0, 0.5542], ["N", 0.6667, 0.3333, 0.5542], ["N", 0.8333, 0.6667, 0.5542], ["N", 0.8333, 0.1667, 0.5542], ["Ga", 0.0, 0.5, 0.5105], ["Ga", 0.1667, 0.8333, 0.5105], ["Ga", 0.0, 0.0, 0.5105], ["Ga", 0.1667, 0.3333, 0.5105], ["Ga", 0.3333, 0.6667, 0.5105], ["Ga", 0.3333, 0.1667, 0.5105], ["Ga", 0.5, 0.5, 0.5105], ["Ga", 0.6667, 0.8333, 0.5105], ["Ga", 0.5, 0.0, 0.5105], ["Ga", 0.6667, 0.3333, 0.5105], ["Ga", 0.8333, 0.6667, 0.5105], ["Ga", 0.8333, 0.1667, 0.5105], ["N", 0.1667, 0.6667, 0.4962], ["N", 0.3333, 1.0, 0.4962], ["N", 0.1667, 0.1667, 0.4962], ["N", 0.3333, 0.5, 0.4962], ["N", 0.5, 0.8333, 0.4962], ["N", 0.5, 0.3333, 0.4962], ["N", 0.6667, 0.6667, 0.4962], ["N", 0.8333, 1.0, 0.4962], ["N", 0.6667, 0.1667, 0.4962], ["N", 0.8333, 0.5, 0.4962], ["N", 0.0, 0.8333, 0.4962], ["N", 1.0, 0.3333, 0.4962], ["Ga", 0.1667, 0.6667, 0.4525], ["Ga", 0.3333, 1.0, 0.4525], ["Ga", 0.1667, 0.1667, 0.4525], ["Ga", 0.3333, 0.5, 0.4525], ["Ga", 0.5, 0.8333, 0.4525], ["Ga", 0.5, 0.3333, 0.4525], ["Ga", 0.6667, 0.6667, 0.4525], ["Ga", 0.8333, 1.0, 0.4525], ["Ga", 0.6667, 0.1667, 0.4525], ["Ga", 0.8333, 0.5, 0.4525], ["Ga", 0.0, 0.8333, 0.4525], ["Ga", 1.0, 0.3333, 0.4525], ["N", 0.0, 0.5, 0.4382], ["N", 0.1667, 0.8333, 0.4382], ["N", 0.0, 0.0, 0.4382], ["N", 0.1667, 0.3333, 0.4382], ["N", 0.3333, 0.6667, 0.4382], ["N", 0.3333, 0.1667, 0.4382], ["N", 0.5, 0.5, 0.4382], ["N", 0.6667, 0.8333, 0.4382], ["N", 0.5, 0.0, 0.4382], ["N", 0.6667, 0.3333, 0.4382], ["N", 0.8333, 0.6667, 0.4382], ["N", 0.8333, 0.1667, 0.4382], ["Ga", 0.0, 0.5, 0.3945], ["Ga", 0.1667, 0.8333, 0.3945], ["Ga", 0.0, 0.0, 0.3945], ["Ga", 0.1667, 0.3333, 0.3945], ["Ga", 0.3333, 0.6667, 0.3945], ["Ga", 0.3333, 0.1667, 0.3945], ["Ga", 0.5, 0.5, 0.3945], ["Ga", 0.6667, 0.8333, 0.3945], ["Ga", 0.5, 0.0, 0.3945], ["Ga", 0.6667, 0.3333, 0.3945], ["Ga", 0.8333, 0.6667, 0.3945], ["Ga", 0.8333, 0.1667, 0.3945], ["N", 0.1667, 0.6667, 0.3802], ["N", 0.3333, 1.0, 0.3802], ["N", 0.1667, 0.1667, 0.3802], ["N", 0.3333, 0.5, 0.3802], ["N", 0.5, 0.8333, 0.3802], ["N", 0.5, 0.3333, 0.3802], ["N", 0.6667, 0.6667, 0.3802], ["N", 0.8333, 1.0, 0.3802], ["N", 0.6667, 0.1667, 0.3802], ["N", 0.8333, 0.5, 0.3802], ["N", 0.0, 0.8333, 0.3802], ["N", 1.0, 0.3333, 0.3802], ["H", 0.3333, 1.0, 0.3574], ["H", 0.1667, 0.1667, 0.3574], ["H", 0.3333, 0.5, 0.3574], ["H", 0.5, 0.8333, 0.3574], ["H", 0.6667, 0.6667, 0.3574], ["H", 0.6667, 0.1667, 0.3574], ["H", 0.8333, 0.5, 0.3574], ["H", 0.0, 0.8333, 0.3574], ["H", 1.0, 0.3333, 0.3574], ["Ga", 0.0033, 0.5046, 0.9985], ["Ga", 0.167, 0.8339, 0.0006], ["Ga", 0.9992, 0.003, 0.9994], ["Ga", 0.1671, 0.3343, 0.0001], ["Ga", 0.3326, 0.6673, 0.0011], ["Ga", 0.335, 0.1685, 0.0059], ["Ga", 0.5018, 0.5062, 0.9999], ["Ga", 0.6695, 0.8374, 0.0011], ["Ga", 0.503, 0.0085, 0.9985], ["Ga", 0.6743, 0.3365, 0.9971], ["Ga", 0.8331, 0.6667, 0.9982], ["Ga", 0.8282, 0.1639, 0.0012], ["N", 0.1672, 0.6679, 0.0152], ["N", 0.3332, 0.0011, 0.0149], ["N", 0.1674, 0.1673, 0.0146], ["N", 0.3345, 0.5017, 0.0151], ["N", 0.5003, 0.8389, 0.0129], ["N", 0.5044, 0.3372, 0.0123], ["N", 0.6688, 0.6688, 0.0146], ["N", 0.8357, 0.0012, 0.0161], ["N", 0.665, 0.171, 0.0149], ["N", 0.8368, 0.5033, 0.0138], ["N", 0.9998, 0.8355, 0.0129], ["N", 0.9989, 0.3346, 0.013], ["Ga", 0.1661, 0.666, 0.0581], ["Ga", 0.3335, 0.9987, 0.0585], ["Ga", 0.1651, 0.1664, 0.0585], ["Ga", 0.3337, 0.5003, 0.0581], ["Ga", 0.5002, 0.8345, 0.0573], ["Ga", 0.5029, 0.3356, 0.0577], ["Ga", 0.6678, 0.6672, 0.0577], ["Ga", 0.8337, 0.0001, 0.0585], ["Ga", 0.6662, 0.1675, 0.0578], ["Ga", 0.8342, 0.5007, 0.0571], ["Ga", 0.9991, 0.8332, 0.0571], ["Ga", 0.9995, 0.334, 0.0572], ["N", 0.0, 0.5, 0.0723], ["N", 0.1667, 0.8333, 0.0723], ["N", 0.0, 0.0, 0.0723], ["N", 0.1667, 0.3333, 0.0723], ["N", 0.3333, 0.6667, 0.0723], ["N", 0.3333, 0.1667, 0.0723], ["N", 0.5, 0.5, 0.0723], ["N", 0.6667, 0.8333, 0.0723], ["N", 0.5, 0.0, 0.0723], ["N", 0.6667, 0.3333, 0.0723], ["N", 0.8333, 0.6667, 0.0723], ["N", 0.8333, 0.1667, 0.0723], ["Ga", 0.0, 0.5, 0.116], ["Ga", 0.1667, 0.8333, 0.116], ["Ga", 0.0, 0.0, 0.116], ["Ga", 0.1667, 0.3333, 0.116], ["Ga", 0.3333, 0.6667, 0.116], ["Ga", 0.3333, 0.1667, 0.116], ["Ga", 0.5, 0.5, 0.116], ["Ga", 0.6667, 0.8333, 0.116], ["Ga", 0.5, 0.0, 0.116], ["Ga", 0.6667, 0.3333, 0.116], ["Ga", 0.8333, 0.6667, 0.116], ["Ga", 0.8333, 0.1667, 0.116], ["N", 0.1667, 0.6667, 0.1303], ["N", 0.3333, 1.0, 0.1303], ["N", 0.1667, 0.1667, 0.1303], ["N", 0.3333, 0.5, 0.1303], ["N", 0.5, 0.8333, 0.1303], ["N", 0.5, 0.3333, 0.1303], ["N", 0.6667, 0.6667, 0.1303], ["N", 0.8333, 1.0, 0.1303], ["N", 0.6667, 0.1667, 0.1303], ["N", 0.8333, 0.5, 0.1303], ["N", 0.0, 0.8333, 0.1303], ["N", 1.0, 0.3333, 0.1303], ["Ga", 0.1667, 0.6667, 0.174], ["Ga", 0.3333, 1.0, 0.174], ["Ga", 0.1667, 0.1667, 0.174], ["Ga", 0.3333, 0.5, 0.174], ["Ga", 0.5, 0.8333, 0.174], ["Ga", 0.5, 0.3333, 0.174], ["Ga", 0.6667, 0.6667, 0.174], ["Ga", 0.8333, 1.0, 0.174], ["Ga", 0.6667, 0.1667, 0.174], ["Ga", 0.8333, 0.5, 0.174], ["Ga", 0.0, 0.8333, 0.174], ["Ga", 1.0, 0.3333, 0.174], ["N", 0.0, 0.5, 0.1883], ["N", 0.1667, 0.8333, 0.1883], ["N", 0.0, 0.0, 0.1883], ["N", 0.1667, 0.3333, 0.1883], ["N", 0.3333, 0.6667, 0.1883], ["N", 0.3333, 0.1667, 0.1883], ["N", 0.5, 0.5, 0.1883], ["N", 0.6667, 0.8333, 0.1883], ["N", 0.5, 0.0, 0.1883], ["N", 0.6667, 0.3333, 0.1883], ["N", 0.8333, 0.6667, 0.1883], ["N", 0.8333, 0.1667, 0.1883], ["Ga", 0.0, 0.5, 0.2319], ["Ga", 0.1667, 0.8333, 0.2319], ["Ga", 0.0, 0.0, 0.2319], ["Ga", 0.1667, 0.3333, 0.2319], ["Ga", 0.3333, 0.6667, 0.2319], ["Ga", 0.3333, 0.1667, 0.2319], ["Ga", 0.5, 0.5, 0.2319], ["Ga", 0.6667, 0.8333, 0.2319], ["Ga", 0.5, 0.0, 0.2319], ["Ga", 0.6667, 0.3333, 0.2319], ["Ga", 0.8333, 0.6667, 0.2319], ["Ga", 0.8333, 0.1667, 0.2319], ["N", 0.1667, 0.6667, 0.2462], ["N", 0.3333, 1.0, 0.2462], ["N", 0.1667, 0.1667, 0.2462], ["N", 0.3333, 0.5, 0.2462], ["N", 0.5, 0.8333, 0.2462], ["N", 0.5, 0.3333, 0.2462], ["N", 0.6667, 0.6667, 0.2462], ["N", 0.8333, 1.0, 0.2462], ["N", 0.6667, 0.1667, 0.2462], ["N", 0.8333, 0.5, 0.2462], ["N", 0.0, 0.8333, 0.2462], ["N", 1.0, 0.3333, 0.2462], ["H", 0.3333, 1.0, 0.269], ["H", 0.1667, 0.1667, 0.269], ["H", 0.3333, 0.5, 0.269], ["H", 0.5, 0.8333, 0.269], ["H", 0.6667, 0.6667, 0.269], ["H", 0.6667, 0.1667, 0.269], ["H", 0.8333, 0.5, 0.269], ["H", 0.0, 0.8333, 0.269], ["H", 1.0, 0.3333, 0.269], ["O", 0.3504, 0.8579, 0.9143], ["O", 0.4726, 0.754, 0.856], ["Zr", 0.1371, 0.8259, 0.7135], ["O", 0.6992, 0.0916, 0.7766], ["Zr", 0.6548, 0.179, 0.6943], ["O", 0.9662, 0.2248, 0.7995], ["O", 0.4805, 0.0492, 0.9597], ["O", 0.9876, 0.1516, 0.7121], ["O", 0.2737, 0.218, 0.766], ["O", 0.7126, 0.3584, 0.9572], ["O", 0.1517, 0.795, 0.8469], ["Zr", 0.6168, 0.1786, 0.8008], ["O", 0.7014, 0.7213, 0.8578], ["O", 0.8451, 0.5747, 0.8504], ["Zr", 0.0407, 0.5972, 0.8615], ["O", 0.1955, 0.3421, 0.6657], ["O", 0.515, 0.9925, 0.6701], ["O", 0.8542, 0.6653, 0.7832], ["O", 0.8352, 0.2881, 0.7201], ["Ta", 0.328, 0.2268, 0.8837], ["O", 0.6844, 0.0131, 0.8586], ["O", 0.7993, 0.6447, 0.6661], ["Ta", 0.0337, 0.1479, 0.8354], ["O", 0.2486, 0.5819, 0.9059], ["O", 0.1366, 0.0208, 0.8113], ["O", 0.3593, 0.6632, 0.6677], ["Ta", 0.009, 0.4598, 0.7134], ["O", 0.5973, 0.785, 0.8015], ["O", 0.3319, 0.0372, 0.8781], ["Ta", 0.6534, 0.5322, 0.8628], ["O", 0.034, 0.3932, 0.7569], ["Ta", 0.8198, 0.5213, 0.8049], ["Zr", 0.4048, 0.3534, 0.8076], ["Ta", 0.1674, 0.1634, 0.6905], ["O", 0.9606, 0.2384, 0.8565], ["O", 0.7746, 0.1068, 0.9634], ["Ta", 0.4763, 0.6727, 0.7712], ["O", 0.5197, 0.1916, 0.722], ["Zr", 0.3241, 0.4832, 0.9352], ["O", 0.5034, 0.5322, 0.959], ["Zr", 0.8473, 0.4972, 0.9302], ["O", 0.8623, 0.1413, 0.9075], ["Zr", 0.4795, 0.3253, 0.741], ["O", 0.1853, 0.8253, 0.9604], ["O", 0.4477, 0.4977, 0.8451], ["Ta", 0.6787, 0.6462, 0.6941], ["O", 0.3637, 0.2072, 0.8394], ["O", 0.6689, 0.3117, 0.6656], ["O", 0.3238, 0.3313, 0.7117], ["O", 0.5073, 0.522, 0.6664], ["Ta", 0.1231, 0.0303, 0.7678], ["Ta", 0.6743, 0.8589, 0.84], ["O", 0.67, 0.8272, 0.668], ["O", 0.1553, 0.0352, 0.7192], ["Ta", 0.3374, 0.4988, 0.6905], ["O", 0.5011, 0.6076, 0.9031], ["O", 0.7612, 0.3643, 0.7806], ["O", 0.2049, 0.5107, 0.7142], ["O", 0.4821, 0.4991, 0.7704], ["O", 0.6891, 0.8365, 0.9605], ["O", 0.9927, 0.0291, 0.9588], ["Ta", 0.83, 0.9968, 0.692], ["O", 0.0201, 0.537, 0.9571], ["O", 0.6412, 0.5016, 0.72], ["O", 0.1894, 0.3372, 0.9603], ["O", 0.0019, 0.4681, 0.6715], ["O", 0.9991, 0.0303, 0.6654], ["Ta", 0.2662, 0.9877, 0.8374], ["O", 0.1361, 0.8739, 0.7592], ["O", 0.4967, 0.6384, 0.7143], ["O", 0.4126, 0.0059, 0.8157], ["O", 0.6271, 0.4576, 0.8218], ["Ta", 0.8395, 0.0141, 0.938], ["O", 0.6125, 0.1457, 0.9014], ["O", 0.7418, 0.5708, 0.903], ["O", 0.3006, 0.5933, 0.7869], ["Ta", 0.3595, 0.5768, 0.8695], ["O", 0.353, 0.17, 0.9232], ["Ta", 0.7826, 0.2065, 0.8766], ["O", 0.8184, 0.65, 0.957], ["O", 0.6876, 0.0041, 0.7147], ["O", 0.2827, 0.3663, 0.8952], ["O", 0.4976, 0.2596, 0.783], ["O", 0.8052, 0.1255, 0.6655], ["Zr", 0.1078, 0.4356, 0.8005], ["O", 0.0043, 0.6173, 0.7228], ["O", 0.4869, 0.8107, 0.747], ["O", 0.2035, 0.3181, 0.8179], ["Zr", 0.8854, 0.1738, 0.7577], ["O", 0.2892, 0.1488, 0.6651], ["O", 0.786, 0.8641, 0.91], ["Zr", 0.6767, 0.6821, 0.9305], ["O", 0.8087, 0.826, 0.7115], ["O", 0.3089, 0.6445, 0.96], ["Ta", 0.1974, 0.7015, 0.9338], ["O", 0.9563, 0.0302, 0.7635], ["O", 0.1876, 0.5344, 0.8489], ["Ta", 0.4392, 0.054, 0.9197], ["O", 0.7166, 0.252, 0.8399], ["O", 0.3134, 0.8339, 0.7126], ["O", 0.0493, 0.6618, 0.9058], ["O", 0.1252, 0.8271, 0.6695], ["O", 0.5235, 0.3587, 0.881], ["O", 0.8691, 0.9718, 0.8297], ["Zr", 0.48, 0.8308, 0.7013], ["O", 0.1336, 0.1181, 0.8668], ["O", 0.9983, 0.5257, 0.8157], ["O", 0.8743, 0.4004, 0.8909]]}, "definitions": "The barrier for holes is the channel's valence edge less the insulator's, and that for electrons is the insulator's conduction edge less the channel's. By our own rule, the glass's valence edge passes over one filled level for every 20 anions, which in oxides usually puts it 0.2 to 0.7 eV under the highest, and with nitrogen can put it further. Its conduction edge passes over up to as many empty levels that are spread over fewer than ten atoms.", "run_times": ["r²SCAN and HSE06 on the channel's crystal (4 atoms): 11 s on 16 vCPUs (Intel Xeon).", "melt, quench and vibrations of the glass with PET-MAD, 6 runs (99 atoms): 1,758 to 2,033 s each on 4 vCPUs (AMD EPYC).", "r²SCAN relaxation of the glass in the DFT code, 6 runs (99 atoms): 160 to 727 s each on 16 vCPUs (AMD EPYC, Intel Xeon).", "levels of the glass in the DFT code, once with HSE06 and twice with dielectric-dependent PBE0, 6 runs (99 atoms): 276 to 419 s each on 16 vCPUs (AMD EPYC, Intel Xeon).", "melt and quench of the insulator on the channel with PET-MAD, 10 runs (276 atoms): 641 to 2,430 s each on 16 vCPUs (AMD EPYC, Intel Xeon).", "r²SCAN relaxation of the stack in the DFT code, 10 runs (366 atoms): 401 to 591 s each on 16 vCPUs (AMD EPYC, Intel Xeon)."]}